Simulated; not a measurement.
{"formula": "Ti4VNi3", "space_group": "P4/mmm", "property": "orbital make-up of the electronic states", "method": {"name": "r²SCAN, with Löwdin's projections of the states", "program": "our DFT code", "known_error": "In our tests on 61 crystals, our DFT code and VASP agreed within 0.05 eV on a centre and 1 point on a share nine times in ten, but another choice of orbitals often changes a share by 10 to 60% of itself, and typically moves a centre by 0.1 eV, or by 0.3 for an early metal's d and 0.7 for a metal's p."}, "notes": ["Our DFT code projects the states on free atoms' orbitals, made orthogonal by Löwdin's method, and our own script averages over energy, so counts and shares are approximate.", "A shell's centre is the mean energy of the middle 80% of its filled states, over all its element's atoms, and its marks are the means around their 10% and 90% points. Its count includes its share of the bonds, so a formally empty shell has one too.", "Energies are from the Fermi level, and states are counted down to −12 eV, or −17 for Ti 3d and V 3d. A shell may have gaps between its marks, so its centre is a mean and needn't be a level. Weight in a distant band can pull a mark far out, and the centre too.", "Densities of states are of both spins, and are converged to about 5%, except beside narrow peaks and in dips. Those at the Fermi level are averaged over about 0.1 eV, so beside a steep edge they take in its tail.", "The rest of the states lies in shells that aren't named, such as most elements' outer s, or in no orbital, as between the atoms. Most metals' empty p shells aren't projected on, so their neighbours' counts and shares take in part of that weight.", "The remaining notes are on the crystal's structure and ground state.", "r²SCAN can give a metal moments that are too large, or that the real one lacks, and can choose the wrong order."], "caution": "The crystal's structure or ground state is in some doubt; see the notes after the results.", "structure": {"cell": {"a": 3.046, "c": 11.996}, "sites": [["Ti", "2g", 0, 0, 0.1357], ["Ti", "2g", 0, 0, 0.3804], ["V", "1c", 0.5, 0.5, 0], ["Ni", "1d", 0.5, 0.5, 0.5], ["Ni", "2h", 0.5, 0.5, 0.26]], "relaxed_in": "r²SCAN", "starting_structure": "a calculated one from the Alexandria database"}, "values": {"filled_shells": {"Ti 3d": {"electrons_per_atom": 2.9, "centre_eV": -2.07, "lower_mark_eV": -4.0, "upper_mark_eV": -0.3}, "V 3d": {"electrons_per_atom": 3.9, "centre_eV": -1.62, "lower_mark_eV": -3.0, "upper_mark_eV": -0.5}, "Ni 3d": {"electrons_per_atom": 8.8, "centre_eV": -2.64, "lower_mark_eV": -3.7, "upper_mark_eV": -1.3}}, "states_at_the_fermi_level_per_eV_per_atom": 1.12, "mean_states_per_eV_per_atom_in_ranges_from_the_fermi_level": {"−1.5 to 0 eV": 0.88, "−0.3 to 0 eV": 1.11, "0 to 0.3 eV": 1.37, "0 to 1.5 eV": 1.25}, "shares_at_the_fermi_level_percent": {"Ti 3d": 54, "Ni 3d": 23, "V 3d": 10, "the rest": 13}, "states_at_the_fermi_level_per_eV_per_atom_of_its_element": {"Ti 3d": 1.21, "V 3d": 0.89, "Ni 3d": 0.69}}, "ground_state": {"method": "r²SCAN", "program": "our DFT code", "energy_above_hull_meV_per_atom": 49, "magnetic_order": "antiferromagnetic", "kind_of_order_is_decided_in_this_method": false}, "notes_on_the_results": {"notes": ["Within 1.5 eV of the Fermi level the density of states, per eV and atom and averaged over about 0.1 eV, is highest (1.57) at +0.35 eV. Within 1.5 eV of the Fermi level it is lowest (0.57) at −0.75 eV.", "The remaining notes are on the crystal's structure and ground state.", "The magnetic order is undecided, since the lowest states are too close to rank with confidence."]}, "run_times": {"this_property": ["Our DFT code, r²SCAN single point with density of states (16 atoms, 192 k-points, 1,350-point k-mesh for the density of states, spin-polarised): 48 s on 16 vCPUs (AMD EPYC)."]}}